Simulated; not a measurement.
{"formula": "ScPtGaGe", "space_group": "C2/m", "property": "orbital make-up of the electronic states", "method": {"name": "r²SCAN, with Löwdin's projections of the states", "program": "our DFT code", "known_error": "In our tests on 61 crystals, our DFT code and VASP agreed within 0.05 eV on a centre and 1 point on a share nine times in ten, but another choice of orbitals often changes a share by 10 to 60% of itself, and typically moves a centre by 0.1 eV, or by 0.3 for an early metal's d and 0.7 for a metal's p."}, "notes": ["Our DFT code projects the states on free atoms' orbitals, made orthogonal by Löwdin's method, and our own script averages over energy, so counts and shares are approximate.", "A shell's centre is the mean energy of the middle 80% of its filled states, over all its element's atoms, and its marks are the means around their 10% and 90% points. Its count includes its share of the bonds, so a formally empty shell has one too.", "Energies are from the Fermi level, and states are counted down to −12 eV, or −17 for Sc 3d, Ga 4s, Ga 4p, Ge 4s and Ge 4p. A shell may have gaps between its marks, so its centre is a mean and needn't be a level. Weight in a distant band can pull a mark far out, and the centre too.", "Densities of states are of both spins, and are converged to about 5%, except beside narrow peaks and in dips. Those at the Fermi level are averaged over about 0.1 eV, so beside a steep edge they take in its tail.", "The rest of the states lies in shells that aren't named, such as most elements' outer s, or in no orbital, as between the atoms. Most metals' empty p shells aren't projected on, so their neighbours' counts and shares take in part of that weight.", "The d shell of Sc is wide enough to take in part of the neighbours' states, so its weight in the filled states and at the Fermi level can be too high.", "These states are calculated without spin–orbit coupling, which would split Pt 5d."], "structure": {"cell": {"a": 9.857, "b": 4.218, "c": 6.524, "beta": 91.42}, "sites": [["Sc", "4i", 0.0832, 0, 0.2476], ["Pt", "4i", 0.201, 0, 0.7412], ["Ga", "4i", 0.372, 0, 0.0447], ["Ge", "4i", 0.3755, 0, 0.4552]], "relaxed_in": "r²SCAN", "starting_structure": "a calculated one from the Open Quantum Materials Database"}, "values": {"filled_shells": {"Sc 3d": {"electrons_per_atom": 1.9, "centre_eV": -2.62, "lower_mark_eV": -7.1, "upper_mark_eV": -0.4}, "Pt 5d": {"electrons_per_atom": 8.9, "centre_eV": -4.52, "lower_mark_eV": -6.3, "upper_mark_eV": -2.6}, "Ga 4s": {"electrons_per_atom": 1.1, "centre_eV": -7.55, "lower_mark_eV": -10.4, "upper_mark_eV": -2.9}, "Ga 4p": {"electrons_per_atom": 2.3, "centre_eV": -4.09, "lower_mark_eV": -8.7, "upper_mark_eV": -1.2}, "Ge 4s": {"electrons_per_atom": 1.4, "centre_eV": -9.71, "lower_mark_eV": -12.1, "upper_mark_eV": -3.2}, "Ge 4p": {"electrons_per_atom": 2.9, "centre_eV": -4.46, "lower_mark_eV": -8.5, "upper_mark_eV": -1.3}}, "states_at_the_fermi_level_per_eV_per_atom": 0.4, "mean_states_per_eV_per_atom_in_ranges_from_the_fermi_level": {"−1.5 to 0 eV": 0.31, "−0.3 to 0 eV": 0.27, "0 to 0.3 eV": 0.45, "0 to 1.5 eV": 0.62}, "shares_at_the_fermi_level_percent": {"Sc 3d": 42, "Pt 5d": 17, "Ga 4p": 13, "Ge 4p": 10, "Ga 4s": 6, "Ge 4s": 5, "the rest": 7}, "states_at_the_fermi_level_per_eV_per_atom_of_its_element": {"Sc 3d": 0.68, "Pt 5d": 0.27, "Ga 4s": 0.092, "Ga 4p": 0.22, "Ge 4s": 0.087, "Ge 4p": 0.17}}, "ground_state": {"method": "r²SCAN", "program": "our DFT code", "energy_above_hull_meV_per_atom": 68, "magnetic_order": "none"}, "notes_on_the_results": {"notes": ["Within 1.5 eV of the Fermi level the density of states, per eV and atom and averaged over about 0.1 eV, is highest (1.09) at +1.40 eV. Within 1.5 eV of the Fermi level it is lowest (0.20) at −0.25 eV."]}, "run_times": {"this_property": ["Our DFT code, r²SCAN single point with density of states (8 atoms, 486 k-points, 2,890-point k-mesh for the density of states): 45 s on 16 vCPUs (AMD EPYC)."]}}